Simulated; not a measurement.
{"formula": "CePt4P2", "space_group": "Pnma", "property": "relaxed structure and formation energy", "method": {"name": "r²SCAN", "program": "our DFT code", "known_error": "On compounds other than oxides and halides in our tests, it missed measured formation enthalpies by 0.06 eV per atom and volumes by 1.6% on average. Its competing phases and elements may have used any of our builds. Put on one zero, their energies agreed within 0.13 meV per atom in nine of ten, but about one magnetic run in fifty ended in another state."}, "notes": ["The values with spin–orbit coupling rest on a further run, with no atom moved and the spins started along c. All the others leave it out. In our tests on six compounds, our DFT code and VASP differed by 0.01 eV per atom on average in the coupling's effect on the formation energy.", "The hull is built from a list of measured and predicted phases of these elements, in the same method. Most of those were relaxed by a learned potential and then loosely by DFT, which in a few left the potential's cell as it was.", "In our tests the cohesive energies of 22 transition metals missed by 0.4 eV per atom on average, and a compound carries its elements' errors in proportion.", "The states at the Fermi level are averaged over about 0.1 eV.", "A label such as Pt1 counts that element's sites, in the structure's order.", "The formation energy is relative to fcc Ce, fcc Pt and black P (measured enthalpies usually start from red P or else from white P, which lies higher).", "Our list of phases has no other structure of this formula, so none was compared.", "r²SCAN leaves the 4f electron of trivalent Ce at the Fermi level, which can make an insulator a metal. A partly filled 4f shell has several states in r²SCAN, and a calculation can end in one that is up to 0.1 eV per atom above the lowest.", "r²SCAN can give a metal moments that are too large, or that the real one lacks, and can choose the wrong order.", "The moment on Ce is the spin alone, without the orbital moment, which opposes the spin and is usually larger."], "caution": "Some of these results are doubtful; see the notes after them.", "structure": {"cell": {"a": 7.344, "b": 4.17, "c": 15.636}, "sites": [["Ce", "4c", 0.1532, 0.25, 0.1804], ["Pt", "4c", 0.015, 0.25, 0.6816], ["Pt", "4c", 0.0248, 0.25, 0.9416], ["Pt", "4c", 0.2455, 0.25, 0.374], ["Pt", "4c", 0.3719, 0.25, -0.0033], ["P", "4c", 0.1852, 0.25, 0.8072], ["P", "4c", 0.2071, 0.25, 0.5558]], "relaxed_in": "r²SCAN", "before_relaxation": {"source": "a measured one from the Crystallography Open Database", "space_group": "Pnma", "cell": {"a": 7.317, "b": 4.173, "c": 15.421}, "sites": [["Ce", "4c", 0.1468, 0.25, 0.1818], ["Pt", "4c", 0.0176, 0.25, 0.6797], ["Pt", "4c", 0.0326, 0.25, 0.9442], ["Pt", "4c", 0.2363, 0.25, 0.38], ["Pt", "4c", 0.3758, 0.25, 0.0021], ["P", "4c", 0.1879, 0.25, 0.8085], ["P", "4c", 0.2154, 0.25, 0.5554]]}}, "values": {"formation_energy_eV_per_atom": -0.977, "energy_above_hull_meV_per_atom": 15, "cohesive_energy_eV_per_atom": 5.76, "band_gap_eV": 0.0, "states_at_fermi_level_per_eV_per_atom": 0.48, "unenhanced_sommerfeld_coefficient_mJ_per_K2_per_mol_of_atoms": 1.12, "density_g_per_cm3": 13.63, "volume_Å3_per_atom": 17.1, "magnetic_order": "antiferromagnetic", "kind_of_order_is_decided_in_this_method": false, "net_moment_μB_per_formula_unit": 0.0, "formation_energy_with_spin_orbit_eV_per_atom": -0.943, "band_gap_with_spin_orbit_eV": 0.0, "states_at_fermi_level_with_spin_orbit_per_eV_per_atom": 0.54, "dimensions_of_bonding": 3, "is_polar": false, "nearest_neighbours_Å": {"Pt–P": 2.33, "Ce–P": 3.03}, "neighbours": {"Ce": "6 P (2 at 3.03, 2 at 3.11 and 2 at 3.25 Å) and 9 Pt at 3.10 to 3.29 Å [CeP₆ trigonal prism]", "Pt1": "3 P (1 at 2.33, 1 at 2.42 and 1 at 2.43 Å), 3 Pt (2 at 2.96 and 1 at 2.98 Å) and 4 Ce (2 at 3.21 and 2 at 3.24 Å) [PtP₃ trigonal plane]", "Pt2": "2 P at 2.33 and 2.41 Å (120° apart), 5 Pt (1 at 2.69, 2 at 2.79 and 2 at 2.88 Å) and 2 Ce at 3.11 Å", "Pt3": "3 P (2 at 2.39 and 1 at 2.86 Å, the nearest two 122° apart), 6 Pt (2 at 2.88 and 4 at 2.96 Å) and 2 Ce at 3.10 and 3.11 Å", "Pt4": "3 P (2 at 2.35 and 1 at 2.60 Å), 6 Pt at 2.69 to 2.98 Å and 1 Ce at 3.29 Å [1 more P at 3.26 Å]", "P1": "5 Pt at 2.33 to 2.43 Å and 4 Ce (2 at 3.11 and 2 at 3.25 Å)", "P2": "6 Pt at 2.33 to 2.86 Å and 2 Ce at 3.03 Å [distorted PPt₆Ce₂ triangular dodecahedron]"}, "lowest_mixture_of_other_formulas": [{"formula": "CePt3P", "space_group": "P4/nmm", "share_of_atoms": 0.429, "formation_energy_eV_per_atom": -1.115, "structure_is_by_analogy": true}, {"formula": "Ce2Pt8P", "space_group": "Amm2", "share_of_atoms": 0.314, "formation_energy_eV_per_atom": -0.987, "structure_is_from": "the Materials Project"}, {"formula": "PtP2", "space_group": "Pa-3", "share_of_atoms": 0.257, "formation_energy_eV_per_atom": -0.794, "structure_is_from": "the Materials Project"}], "energy_above_that_mixture_meV_per_atom": 15}, "measured": ["Measured at 295 K: a = 7.317 Å, b = 4.173 Å and c = 15.421 Å (Chizhov et al., Zeitschrift für Kristallographie - New Crystal Structures 223, 331, 2008; COD 8103004). The relaxed volume is 1.7% larger. In the measured cell, the relaxed fractional coordinates put every atom within 0.12 Å of its measured place.", "Measured: volume 16.82 Å³/atom (295 K, diffraction)."], "notes_on_the_results": {"notes": ["DFT reaches this structure both by itself and after a learned potential has taken the relaxation's first steps. No distortion of lower symmetry was looked for, except any that an order of spins or orbitals brings, so the crystal may be unstable against one.", "Through its 6 P, Ce shares faces with 2 Ce, edges with 2 Ce and 9 Pt, and corners with 4 Ce (Ce–P–Ce 139°) and 14 Pt. Through its 2 to 3 P, each Pt shares edges with 1 to 4 Ce and 0 to 2 Pt, and corners with 2 to 6 Ce and 9 to 13 Pt (Pt–P–Pt 68 to 163°).", "The relaxed crystal is itself among the listed phases, one from the Materials Project, and the Materials Project or the COD lists a sample in its space group.", "The magnetic order is undecided, since the lowest states are too close to rank with confidence."]}, "run_times": {"relaxation_and_ground_state": ["The learned potential PET-MAD, first guess at the structure, which DFT may not use (28 atoms): 17 s on 4 vCPUs (AMD EPYC).", "Our DFT code, r²SCAN single point, 2 runs (28 atoms, 24 k-points, spin-polarised): 57 to 63 s each on 4 vCPUs (AMD EPYC).", "Our DFT code, r²SCAN single point, 16 runs: from 14 s (28 atoms, 80 k-points, light settings) to 2.0 min (28 atoms, 180 k-points, spin-polarised) on 16 vCPUs (AMD EPYC), summing to 17 min.", "Our DFT code, r²SCAN relaxation, 2 runs (28 atoms, spin-polarised): 40 s (36 k-points, 6 steps) and 86 s (84 k-points, 8 steps) on 16 vCPUs (AMD EPYC).", "Our DFT code, r²SCAN single point with band energies (28 atoms, 180 k-points, bands at 112 k-points, spin-polarised): 3.4 min on 16 vCPUs (AMD EPYC).", "Our DFT code, r²SCAN single point with density of states (28 atoms, 40 k-points, 320-point k-mesh for the density of states, spin-polarised): 96 s on 16 vCPUs (AMD EPYC).", "Our DFT code, r²SCAN+SOC single point with density of states (28 atoms, 40 k-points, 320-point k-mesh for the density of states): 4.5 min on 16 vCPUs (AMD EPYC).", "Together these used 7.8 vCPU-hours."]}}